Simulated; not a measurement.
{"formula": "ZnInGaO4", "space_group": "R3m", "property": "point defect", "of": {"defect": "Fe on In's site"}, "method": {"name": "HSE06 supercell at one k-point, with the atoms relaxed from where r²SCAN left them after a search in PBEsol, and corrected for its size", "program": "VASP 6.6.1, with our DFT code for the band gap and the permittivities, and pydefect 0.10.1 for the correction", "known_error": "Twelve levels of V to Ni in five semiconductors, none an oxide or halide, lay 0.2 eV too near the valence band on average and up to 0.75; those tests had no relaxation in the hybrid. This method failed a later check on 3d metals on a host atom's site, though it would have passed without the cases in Ge. It missed 10 of 29 measured levels, and we allowed at most a fifth. With each missed one put at a band edge, it was off by 22% of the gap on average, and a guess of mid-gap by 22%. That leaves out 16 more, which it hadn't settled or hadn't been run for. Of the 14 in hosts other than Ge it missed 1, and was off by 9%, against that guess's 22%."}, "notes": ["Charges from +3 to −3 were calculated, in a supercell of 63 atoms whose images lie 9.9 Å apart. There, at one mean-value k-point, away from Γ, VASP relaxed 47 defect structures with PBEsol, and then, with r²SCAN, the best at each charge that the defect held. A relaxation stops, often at its first step in the second functional, once it is predicted to gain under 4 meV more in the first or 8 meV in the second, and that gain is counted. One that runs out of steps may have up to 50 meV left. The size correction (after Kumagai and Oba) uses a static permittivity of 9.4 to 13.0 by axis.", "Where Fe has a partly filled d or f shell, its levels are less sure, since its starting structures and spins come from semilocal functionals, and a hybrid too can misplace such a shell.", "Only the nearest neighbours are listed, so longer bonds may be left out.", "The remaining notes are on the crystal's structure and ground state.", "The gap of an oxide of Zn, Cd, In or tetravalent Sn in r²SCAN is often half the real one."], "caution": "Some of these results are doubtful; see the notes after them.", "values": {"stable_charges": null, "transition_levels": null}, "structure": {"cell": {"a": 3.311, "c": 25.764}, "sites": [["Zn", "3a", 0, 0, 0], ["In", "3a", 0, 0, 0.2157], ["Ga", "3a", 0, 0, 0.4316], ["O", "3a", 0, 0, 0.0977], ["O", "3a", 0, 0, 0.3553], ["O", "3a", 0, 0, 0.5074], ["O", "3a", 0, 0, 0.9235]], "relaxed_in": "r²SCAN", "starting_structure": "a calculated one from the Materials Project"}, "ground_state": {"method": "r²SCAN", "program": "our DFT code", "energy_above_hull_meV_per_atom": 22, "magnetic_order": "none"}, "notes_on_the_results": {"notes": ["The defect's levels aren't settled, since at a charge of −1 a run didn't finish or didn't settle. The study goes on without counting those runs of the defect, so none of the numbers below is settled. That leaves no calculated state at a charge of −1, though one there may be stable. It may lie far lower, so any formation energy below may be far too high, and any charge beyond those that were calculated is a guess.", "VASP then relaxed the perfect cell and five of the defect's structures in HSE06, on the same lattice. The perfect cell's atoms moved by up to 0.02 Å, which gained 0.02 eV, and the defect's structures were given the same moves beforehand. The valence-band top is the perfect cell's highest level, moved by r²SCAN's step from its k-point to the true top. The gap of 3.03 eV is HSE06's by our DFT code on r²SCAN's structure, plus the 0.02 eV by which relaxing widened it at the cell's k-point.", "As the Fermi level rises through the gap, the defect's charge goes from +1 to 0. (+1/0) lies 0.32 eV above the valence-band top and 2.71 eV below the conduction-band bottom.", "Counting from the valence-band top, the study from r²SCAN's energies, in HSE06's gap of 3.01 eV on r²SCAN's structure, has (+2/+1) at 0.69 eV; (+1/0) at 1.03 eV.", "At a charge of 0, with five unpaired electrons and 88% of the atoms' spin on one Fe, it has 6 O at 2.05 to 2.12 Å, where In had 6 O at 2.18 Å. At a charge of +1, with four unpaired electrons and 91% of the atoms' spin on one Fe, it has 6 O at 1.91 to 2.18 Å, where In had 6 O at 2.18 Å.", "At a charge of +3 the run of a structure that isn't among the stable ones in r²SCAN didn't finish soundly, and is left out.", "The defect's own relaxation in HSE06 gained 0.13 eV at +3, 0.03 eV at +2, 0.02 eV at +1 and 0.01 eV at 0.", "At a charge of +1 the defect can capture an electron from the conduction-band bottom, which frees 2.71 eV. Its luminescence isn't settled, since its levels aren't, so these numbers are only for information. The atoms then move, by 2.1 amu^½ Å in mass-weighted distance, and give 1.09 eV to phonons, so the emission peaks at 1.62 eV. Of that relaxation, 0.31 eV is the correction for the cell's size, mostly for the ions' polarisation beyond it. The motion and its forces are only those within the cell. By the forces that set off that motion, the phonons' mean energy is 66 meV, and so the Huang–Rhys factor is 17. That makes the band 0.63 eV wide at half its height in the cold, and 0.68 eV at 300 K. The two states' parabolas cross 0.60 eV up, which is the classical barrier to capture without light. Any error in HSE06's gap passes into these energies.", "No functional gave this defect settled charges or levels, so there are none to compare. The defect wasn't calculated in DD-RSH-CAM.", "Across a series of dopants on In's site in this crystal, r²SCAN, HSE06 and DD-RSH-CAM only partly agree on the trend of the levels that all three give as values. Among 10 dopants, 23 pairs of those levels have the same charges and lie at least 5% of the gap apart in some functional, and all three put 18 of these pairs in the same order. That leaves out any level that one of them doesn't settle, on which they may agree less. On whether a dopant can turn positive, negative, both or neither anywhere in the gap, they agree for 10 of the 11 whose stable charges all three give."]}, "run_times": {"this_property": ["Our DFT code, r²SCAN single point (7 atoms, 121 k-points): 4 s on 4 vCPUs (AMD EPYC).", "Our DFT code, HSE06 single point with band energies (7 atoms, 121 k-points, bands at 3 k-points): 31 s on 16 vCPUs (AMD EPYC).", "Our DFT code, r²SCAN single point with band energies (7 atoms, 432 k-points, bands at 4 k-points): 5 s on 4 vCPUs (AMD EPYC).", "Our DFT code, r²SCAN DFPT Γ-point phonons, permittivity and Born charges with their ground state (7 atoms, 256 k-points, further k-points of its own for the field's response): 15 s on 16 vCPUs (AMD EPYC).", "pydefect, finite-size charge corrections, 54 runs: 1 to 3 s each on 4 vCPUs, summing to 2.0 min.", "Its runs, timed or not, include those on the perfect crystal, and the semilocal search for the defect's structures."]}}